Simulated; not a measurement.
{"formula": "Sc3NS2", "space_group": "P-3m1", "property": "electric field gradients and quadrupole couplings", "method": {"name": "r²SCAN", "program": "dft", "known_error": "In our tests on 74 crystals, 83 quadrupole couplings of various elements lay typically 10% from the measured ones, and within 25% four times in five, though small ones can be far off."}, "notes": ["The gradients are for atoms at rest. Vzz is the tensor's principal value of largest size. A coupling is the size of eQVzz/h, for the isotope's tabulated quadrupole moment Q (Stone, IAEA, INDC(NDS)-0833, 2021). A site's number counts its element's sites in the structure's order."], "caution": "Some of these results are doubtful; see the notes after them.", "structure": {"cell": {"a": 3.461, "c": 8.898}, "sites": [["Sc", "1a", 0, 0, 0], ["Sc", "2d", "1/3", "2/3", 0.3698], ["N", "1b", 0, 0, 0.5], ["S", "2d", "1/3", "2/3", 0.8209]], "relaxed_in": "r²SCAN", "starting_structure": "a calculated one from the Open Quantum Materials Database"}, "values": {"sites": {"Sc1": {"Vzz_1e21_V_per_m2": -1.09, "asymmetry": 0.0, "Vzz_axis": "along c", "isotope": "45Sc", "quadrupole_coupling_size_MHz": 5.79, "highest_NQR_line_MHz": 1.24}, "Sc2": {"Vzz_1e21_V_per_m2": 1.06, "asymmetry": 0.0, "Vzz_axis": "along c", "isotope": "45Sc", "quadrupole_coupling_size_MHz": 5.66, "highest_NQR_line_MHz": 1.21}, "N": {"Vzz_1e21_V_per_m2": -0.46, "asymmetry": 0.0, "isotope": "14N", "quadrupole_coupling_size_MHz": 0.23, "highest_NQR_line_MHz": 0.172}, "S": {"Vzz_1e21_V_per_m2": 1.96, "asymmetry": 0.0, "isotope": "33S", "quadrupole_coupling_size_MHz": 3.29, "highest_NQR_line_MHz": 1.65}}}, "ground_state": {"method": "r²SCAN", "program": "dft", "energy_above_hull_meV_per_atom": 77, "magnetic_order": "none"}, "notes_on_the_results": {"notes": ["At N and S, a coarser mesh of k-points may change the gradient by up to a quarter, or by 0.04 × 10²¹ V/m² where it is small."]}, "run_times": {"this_property": ["r²SCAN single point with electric field gradients (6 atoms, 4,608 k-points): 8 s on 16 vCPUs (AMD EPYC).", "r²SCAN single point with electric field gradients (6 atoms, 1,944 k-points): 12 s on 4 vCPUs (AMD EPYC).", "Together these used 2.9 vCPU-minutes."]}}